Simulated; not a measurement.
{"formula": "Sr(NO3)2", "space_group": "Fdd2", "property": "electronic permittivity and Born charges", "method": {"name": "HSE06 perturbation theory, with the ions held, on the structure from r²SCAN", "program": "dft", "known_error": "In our tests of HSE06 on 19 crystals without moments, the electronic permittivity was typically 2% from the measured one, and at worst 35% too low."}, "notes": ["The indices and the reflectance, at normal incidence, hold well below the gap and above the vibrations, and the polarisability is by Clausius and Mossotti's relation. A single permittivity is a mean over directions, and the single index and the reflectance follow from the mean electronic permittivity. The principal indices are listed lowest first, and the birefringence is their spread.", "Tensors have x along a and y in the plane of a and b, and a Born tensor is that of the atom at its site's listed position, with a row for each direction of the field. An element's sites are numbered in the structure's order.", "The structure's stability wasn't tested in HSE06.", "The remaining notes are on the crystal's structure and ground state.", "The gap in r²SCAN is typically 20 to 30% too narrow, by our tests."], "caution": "The crystal's structure or ground state is in some doubt; see the notes after the results.", "values": {"electronic_permittivity": 2.4, "refractive_index": 1.55, "principal_refractive_indices": [1.463, 1.586, 1.597], "birefringence": 0.134, "reflectance_below_the_gap": 0.047, "electronic_polarisability_Å3_per_formula_unit": 9.18, "electronic_permittivity_tensor": [[2.55, 0, 0], [0, 2.52, 0], [0, 0, 2.14]], "born_charges_e": [{"site": "Sr", "mean": 2.76, "tensor": [[2.82, -0.1, 0], [0.12, 2.8, 0], [0, 0, 2.66]]}, {"site": "N", "mean": 2.06, "tensor": [[2.56, -0.29, -0.9], [-0.31, 2.58, -0.72], [-1.08, -0.81, 1.05]]}, {"site": "O1", "mean": -1.17, "tensor": [[-0.95, -0.36, -0.38], [-0.37, -1.6, -0.7], [-0.42, -0.77, -0.95]]}, {"site": "O2", "mean": -1.18, "tensor": [[-1.21, 0.53, -0.06], [0.62, -1.76, -0.22], [-0.11, -0.26, -0.58]]}, {"site": "O3", "mean": -1.09, "tensor": [[-1.8, -0.05, -0.78], [-0.07, -0.62, 0.11], [-0.78, 0.12, -0.84]]}]}, "measured": ["Measured on Sr(NO3)2 (Pa-3): electronic permittivity 2.46.", "Measured on Sr(NO3)2 (cubic, Pa-3): refractive index 1.5665 (at 589 nm).", "Measured on Sr(NO3)2 (Pa-3): refractive index 1.59 (at 589 nm).", "Measured on Sr(NO3)2 (cubic, Pa-3): refractive index 1.567 (at 589 nm)."], "structure": {"cell": {"a": 11.276, "b": 12.289, "c": 6.965}, "sites": [["Sr", "8a", 0, 0, 0], ["N", "16b", 0.0265, 0.215, 0.6307], ["O", "16b", 0.0186, 0.3642, 0.2162], ["O", "16b", 0.0352, 0.1994, 0.1182], ["O", "16b", 0.1235, 0.4601, 0.8096]], "relaxed_in": "r²SCAN", "starting_structure": "a calculated one from the Alexandria database"}, "ground_state": {"method": "r²SCAN", "program": "dft", "energy_above_hull_meV_per_atom": 29, "magnetic_order": "none"}, "notes_on_the_results": {"notes": ["The remaining notes are on the crystal's structure and ground state.", "The crystal lies 29 meV per atom above another structure of this formula, a measured one (COD 9011344) in space group Pa-3."]}, "run_times": {"this_property": ["HSE06 single point (18 atoms, 16 k-points): 16 s on 16 vCPUs (Intel Xeon).", "HSE06 DFPT permittivity and Born charges with their ground state (18 atoms, 16 k-points, further k-points of its own for the field's response): 38 s on 16 vCPUs (Intel Xeon).", "Together these used 14 vCPU-minutes."]}}